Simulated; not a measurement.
{"formula": "C18H16FNO2", "space_group": "P2_1", "property": "orbital make-up of the electronic states", "method": {"name": "r²SCAN+rVV10, with Löwdin's projections of the states", "program": "our DFT code", "known_error": "In our tests on 61 crystals, our DFT code and VASP agreed within 0.05 eV on a centre and 1 point on a share nine times in ten, but another choice of orbitals often changes a share by 10 to 60% of itself, and typically moves a centre by 0.1 eV, or by 0.3 for an early metal's d and 0.7 for a metal's p."}, "notes": ["Our DFT code projects the states on free atoms' orbitals, made orthogonal by Löwdin's method, and our own script averages over energy, so counts and shares are approximate.", "A shell's centre is the mean energy of the middle 80% of its filled states, over all its element's atoms, and its marks are the means around their 10% and 90% points. Its count includes its share of the bonds, so a formally empty shell has one too.", "What a shell has below the lowest energy that is counted, as in the 2s bands of N, O and F, is left out, so its count can be short.", "Energies are from the valence-band top, and states are counted down to −12 eV. A shell may have gaps between its marks, so its centre is a mean and needn't be a level. Weight in a distant band can pull a mark far out, and the centre too.", "The shares of the highest filled and the lowest empty state are means over any states that are degenerate with them. Those within 0.3 eV can differ, since a flatter band nearby can outweigh that state.", "The rest of the states lies in shells that aren't named, such as most elements' outer s, or in no orbital, as between the atoms.", "The remaining notes are on the crystal's structure and ground state.", "In a crystal of molecules, the gap in r²SCAN+rVV10 was typically 35 to 45% narrower than by G₀W₀ in our tests."], "values": {"filled_shells": {"C 2p": {"electrons_per_atom": 2.8, "centre_eV": -4.75, "lower_mark_eV": -9.3, "upper_mark_eV": -1.0}, "H 1s": {"electrons_per_atom": 0.6, "centre_eV": -5.92, "lower_mark_eV": -9.7, "upper_mark_eV": -3.0}, "O 2p": {"electrons_per_atom": 4.7, "centre_eV": -2.88, "lower_mark_eV": -7.1, "upper_mark_eV": -0.7}, "N 2p": {"electrons_per_atom": 3.9, "centre_eV": -7.15, "lower_mark_eV": -9.3, "upper_mark_eV": -3.7}, "F 2p": {"electrons_per_atom": 5.2, "centre_eV": -5.97, "lower_mark_eV": -9.2, "upper_mark_eV": -3.2}}, "shares_within_0.3_eV_of_the_valence_band_top_percent": {"C 2p": 96, "O 2p": 3, "the rest": 1}, "shares_within_0.3_eV_of_the_conduction_band_bottom_percent": {"C 2p": 89, "O 2p": 7, "H 1s": 1, "the rest": 4}, "shares_of_the_highest_filled_state_percent": {"C 2p": 96, "O 2p": 3, "the rest": 1}, "shares_of_the_lowest_empty_state_percent": {"C 2p": 89, "O 2p": 6, "H 1s": 1, "the rest": 4}}, "structure": {"cell": {"a": 9.883, "b": 6.167, "c": 12.207, "beta": 105.52}, "sites": [["C", "2a", 0.0223, 0, 0.2126], ["C", "2a", 0.0286, 0.4165, 0.1239], ["C", "2a", 0.094, 0.7893, 0.9153], ["C", "2a", 0.0978, 0.5775, 0.8683], ["C", "2a", 0.1424, 0.1242, 0.2464], ["C", "2a", 0.1439, 0.3365, 0.2029], ["C", "2a", 0.1581, 0.145, 0.6075], ["C", "2a", 0.1662, 0.9602, 0.6728], ["C", "2a", 0.2122, 0.8638, 1], ["C", "2a", 0.2207, 0.45, 0.9066], ["C", "2a", 0.2553, 0.4618, 0.5266], ["C", "2a", 0.2749, 0.2639, 0.6003], ["C", "2a", 0.2722, 0.026, 0.3237], ["C", "2a", 0.2983, 0.8881, 0.7338], ["C", "2a", 0.3289, 0.7347, 0.0369], ["C", "2a", 0.3335, 0.5268, 0.9895], ["C", "2a", 0.4058, 0.1897, 0.6637], ["C", "2a", 0.4177, 0.0022, 0.7288], ["H", "2a", 0.0226, 0.838, 0.2473], ["H", "2a", 0.0309, 0.5782, 0.0894], ["H", "2a", 0.0712, 0.8743, 0.6746], ["H", "2a", 0.1669, 0.4406, 0.4518], ["H", "2a", 0.2085, 0.0238, 0.0362], ["H", "2a", 0.2236, 0.2903, 0.8697], ["H", "2a", 0.2374, 0.4351, 0.2312], ["H", "2a", 0.2318, 0.6044, 0.5712], ["H", "2a", 0.3075, 0.7421, 0.7847], ["H", "2a", 0.3546, 0.6512, 0.4345], ["H", "2a", 0.3951, 0.3847, 0.4346], ["H", "2a", 0.4183, 0.7923, 0.103], ["H", "2a", 0.427, 0.4278, 0.019], ["H", "2a", 0.4712, 0.5432, 0.5508], ["H", "2a", 0.5002, 0.2785, 0.6624], ["H", "2a", 0.4794, 0.4437, 0.2254], ["O", "2a", 0.2668, 0.8295, 0.3482], ["O", "2a", 0.3805, 0.1451, 0.3565], ["N", "2a", 0.3798, 0.5119, 0.4858], ["F", "2a", 0.0303, 0.2154, 0.5472]], "relaxed_in": "r²SCAN+rVV10", "starting_structure": "a measured one from the Crystallography Open Database"}, "ground_state": {"method": "r²SCAN+rVV10", "program": "our DFT code", "energy_above_hull_meV_per_atom": 179, "magnetic_order": "none"}, "run_times": {"this_property": ["Our DFT code, r²SCAN+rVV10 single point with density of states (76 atoms, 36 k-points, 270-point k-mesh for the density of states): 3.5 min on 16 vCPUs (AMD EPYC)."]}}